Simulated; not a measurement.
{"title": "Selective deposition: a molecule's loss from a full layer of butanal on hydroxylated monoclinic ZrO₂(-111), with 4.5 bridging OH per nm², by H₂ [hydrogen]", "notation": "A star marks what is bound to the surface. Where an atom or a bond is called the face's, it may be the layer's.", "scope": "Only a few sorts of loss were searched, and “the by-product” is whatever leaves the layer. No other isomer of what leaves was searched.", "series": [{"series": "Selective deposition: a molecule's loss from a layer of butanal on each surface, by H₂ [hydrogen]", "what_changes": "the surface"}, {"series": "Selective deposition: a molecule's loss from a layer of each inhibitor on hydroxylated monoclinic ZrO₂(-111), with 4.5 bridging OH per nm², by H₂ [hydrogen]", "what_changes": "the inhibitor"}, {"series": "Selective deposition: a molecule's loss from a layer of butanal on hydroxylated monoclinic ZrO₂(-111), with 4.5 bridging OH per nm², by each co-reactant", "what_changes": "the co-reactant"}], "method": {"slab": "The slab was cut from the bulk crystal, with 3 trilayers, of which the lowest is held. Water was split on it, at places that were sought with the learned potential PET-MAD and ranked in r²SCAN+rVV10. Its back has the same ending, which is held too. It carries a layer of C₄H₉O from butanal, held by C–O and O–Zr bonds, in place of some of the face's H (butanal + H* → C₄H₉O*), with 4 in the cell, or 3.0 per nm². Learned potentials proposed that packing, and it's full by our own criterion. For each sort of loss up to three molecules were tried, from the half that the potential finds better held (or the nearest pairs, for a disulfide), and the easiest is given. A weaker one may go sooner, and the last ones later. For this record DFT relaxed all but the 45 held atoms of the slab's 178 (Zr₃₆C₁₆H₄₄O₈₂), in a periodic cell of 11.97 by 12.18 Å at 114° (1.33 nm²) that is 30 Å high.", "dft": "Plane-wave PAW DFT, with a cutoff of 540 eV (around which the plane waves fade out), the Γ point alone, Gaussian smearing of 0.01 eV and a dipole correction. Each gas is one molecule in a box, at the same cutoff. Structures were converged on r²SCAN+rVV10's own forces, to 0.03 eV/Å unless a doubt says otherwise, by our optimiser, in which a learned potential only chooses the next point. Each energy is then a single point with a search for lower electronic states, magnetic ones included. The values in HSE06-D3(BJ), optB88-vdW, rev-vdW-DF2 and ωB97M-V are such single points on r²SCAN+rVV10's structures, and not those methods' own minima or saddles.", "search_for_poses": "The bound state is the lowest unreacted one that the searches for reactions met, so only places near the reacting sites were tried.", "search_for_reactions": "The sorts of reaction were chosen by rule, from the molecule's groups and the face's sites. Each was searched with the potential PET-MAD (PET-MAD-S 1.6, learned from r²SCAN without spin), with D3(BJ) added, from many docked starts at a few sites of each kind, by climbing from half-made bonds and by driving them. DFT followed the likeliest paths of the likeliest sorts, going by their tops and by how firmly their products are held. A product is its own path's, and a lower one may lie at another site. A saddle has a negative curvature in DFT, and was followed down on both sides. No barrier was searched for between the gas, the bound state and a path's own start. A lower path, or another reaction altogether, may exist.", "warnings": "The optimiser's points go through the program's interface for dynamics, which can warn of a trajectory's energy whenever the search jumps to an unrelated structure. A real change of electronic state at a given structure shows against its single point, and is then listed as a doubt.", "states": "All of these are r²SCAN+rVV10's, unless a key names another method. An atom's number is its place in the cell, and a bonded neighbour is any atom within about 1.3 times the sum of the covalent radii, which at a saddle can be a mere contact. Energies count from the surface before the step, with any arriving gas far away. An imaginary wavenumber is from DFT's curvature along a direction that the optimiser's model gave, so its size is a lower limit. A slab's gap and edges are those of the whole thin slab at its k-points, surface states and underside included, so they aren't the material's own. Where a molecule has no bound empty level, its LUMO is a state of its box. The dipole is the whole cell's, and is positive where its positive end is on top. Lists of vibrations hold the other atoms still, and so can give a smaller imaginary one. Positions are those of the molecule and the atoms that hold it, with the vacuum along +z."}, "known_errors": ["This method's transition states missed our check against measurements: r²SCAN+rVV10 put 18 of 19, mostly of small molecules on silicon and metals, lower against the gas than experiments do, and was off by 0.38 eV on average (76% of their mean size, or 3.7 decades in a rate at 250 °C), and rev-vdW-DF2 by 0.30 eV (59%). A second check judged r²SCAN+rVV10's mean errors by pass marks that we fixed beforehand. Its measurements are mostly of small molecules, and its desorptions mostly of weakly bound ones, near 200 K. The 55 free-energy barriers to desorption from metals were 22% off, mostly too high, which passes, but is no better than guessing one value for all (rev-vdW-DF2 was 30% off, mostly too low, and misses). Without Au and Ag r²SCAN+rVV10's error is 32%, which would miss. The 31 on bare oxides and graphite were 18% off, which passes (rev-vdW-DF2 was 29% off, and misses). The 20 prefactors of desorption were 1.5 decades off, mostly too high, which only just passes, but is no better than guessing one value for all. The 16 free-energy barriers to a first reaction on metals were 26% off, mostly too low, which misses (rev-vdW-DF2 was 26% off, mostly too low, and misses). The 14 free-energy barriers to a layer's decomposition on metals were 51% off, mostly too high, which misses, and is no better than guessing one value for all (rev-vdW-DF2 was 50% off, and misses). The worst was four times too high, in a perfect layer that left its fragments no free site, and 3 more layers gave no value. The 10 chances that a precursor reacts at a collision were 4.2 decades off, too high in 8, which misses, and is no better than guessing one value for all (rev-vdW-DF2 was 4.0 decades off, too high in 8, and misses). About half of those references are our estimates from the dose that saturates a face, whereas the calculation is for its best site. The 12 chances that H₂ or CH₄ reacts at a collision with a metal were 1.6 decades off, too high in 12, which passes (rev-vdW-DF2 was 1.0 decades off, too high in 10, and passes). The 43 full layers' densities were 27% off, which misses. On metals the outcome was right for 42 of 43 molecules that react on heating, and 18 of 27 that leave whole, which misses. Another 5 of its slowest cases hadn't ended. No rate was checked for a precursor of Mo, Ru or Hf, on a native oxide, or for any precursor on a layer.", "Outside the rates, energies are electronic ones, extrapolated to no smearing, with no zero-point, thermal or entropy terms and no spin–orbit coupling. They hold for this slab and coverage, and the slab's size wasn't varied for this case.", "The layer is one small, perfect patch, and its neighbours' rearranging adds noise to every energy. A molecule beside a gap, a step or an earlier loss may go much sooner. One that has made further bonds to the face or to its neighbours, which this layer leaves out, may go much later.", "These are calculated steps on ideal slabs, and no forecast of whether or where a film grows, even where the methods agree. A rule that we built on such steps called 22 of 50 published cases of selective deposition rightly (44%), where always saying “no selectivity” gets 25."], "binding": {"reference": "The binding counts from another form of the surface, 0.08 eV below the prepared one in r²SCAN+rVV10, which was met in this search, so that the surface's own rearrangement isn't taken for binding. “The surface alone” below is that form, whose levels and dipole can differ from the prepared one's.", "value": {"quantity": "adsorption energy, which is negative where it binds. With its sign turned it's the barrier to desorption, if none lies in the way of adsorption", "eV": {"r²SCAN+rVV10": -0.1, "HSE06-D3(BJ)": -0.12, "optB88-vdW": -0.14, "rev-vdW-DF2": -0.1, "ωB97M-V": -0.13}, "agreement": "The slab's 5 methods with dispersion agree on the sign, and span 0.04 eV, or 40% of r²SCAN+rVV10's value."}, "held_by": "no bond or hydrogen bond, going by distances", "shortest_distances_Å": {"its H to the face's H": 2.11}, "states": {"the surface alone": {"bonded_neighbours_Å": {"O112": "Zr91 2.09, Zr101 2.15, Zr105 2.22", "H151": "O156 0.97"}, "bader_charges_e": {"O112": -1.34, "H151": 0.59}, "gap_eV": {"r²SCAN+rVV10": 4.3, "HSE06-D3(BJ)": 5.41}, "band_edges_from_the_vacuum_eV": {"r²SCAN+rVV10": {"highest_filled": -5.84, "lowest_empty": -1.54}, "HSE06-D3(BJ)": {"highest_filled": -6.56, "lowest_empty": -1.15}}, "dipole_e_Å": 0.41}, "the free molecule": {"bonded_neighbours_Å": {"H179": "H180 0.74"}, "bader_charges_e": {"H179": 0.0}, "homo_lumo_gap_eV": {"r²SCAN+rVV10": 10.91, "HSE06-D3(BJ)": 11.49}}, "the bound molecule": {"bonded_neighbours_Å": {"O112": "Zr91 2.09, Zr101 2.15, Zr105 2.22", "H151": "O156 0.97", "H179": "H180 0.75"}, "bader_charges_e": {"O112": -1.34, "H151": 0.59, "H179": 0.03, "sum over the atoms from the gas": 0.0}, "gap_eV": {"r²SCAN+rVV10": 4.3, "HSE06-D3(BJ)": 5.41}, "dipole_e_Å": 0.42}}, "vibrations": {"method": "r²SCAN+rVV10, harmonic, with imaginary wavenumbers written as negative", "moving_atoms": "H2", "zero_point_energy_less_the_reactants_eV": 0.07, "wavenumbers_per_cm": [4340, 438, 276, 253, 170, 122]}, "positions_Å": "Zr91 1.54 1.78 14.08; Zr101 4.58 3.32 14.47; Zr105 4.41 -0.10 14.73; O112 3.30 1.76 15.20; H151 3.14 0.52 17.10; O156 3.59 -0.33 16.96; H179 2.91 2.55 17.64; H180 2.78 2.41 18.36"}, "reactions": [{"sort": "the group's replacement by the co-reactant", "equation": "C₄H₉O₂* + H₂ → C₄H₁₀O₂ + H*", "reacting_bonds": {"where_the_path's_search_began": "at a Zr atom bonded to seven O, for the second molecule that was tried", "bonds_to_form": ["H180–O120", "H179–Zr99"], "bonds_to_break": ["H179–H180"], "bonds_free_to_break_or_stay": ["O128–Zr104", "O120–Zr99"]}, "outcome": "One saddle was found on the path.", "reference": "Its energies count from another form of the surface, 0.08 eV below the prepared one in r²SCAN+rVV10.", "values": [{"quantity": "barrier, from the bound molecule to the highest saddle", "eV": {"r²SCAN+rVV10": 1.28, "HSE06-D3(BJ)": 1.27, "optB88-vdW": 1.38, "rev-vdW-DF2": 1.3, "ωB97M-V": 1.43}, "agreement": "The slab's 5 methods with dispersion span 0.16 eV, or 12% of r²SCAN+rVV10's value."}, {"quantity": "energy of the highest saddle, from the reactants apart", "eV": {"r²SCAN+rVV10": 1.17, "HSE06-D3(BJ)": 1.15, "optB88-vdW": 1.24, "rev-vdW-DF2": 1.2, "ωB97M-V": 1.29}, "agreement": "The slab's 5 methods with dispersion agree on the sign, and span 0.14 eV, or 12% of r²SCAN+rVV10's value."}, {"quantity": "reaction energy with all the products on the surface, from the reactants apart", "eV": {"r²SCAN+rVV10": 1.07, "HSE06-D3(BJ)": 0.94, "optB88-vdW": 1.09, "rev-vdW-DF2": 1.07, "ωB97M-V": 1.09}, "agreement": "The slab's 5 methods with dispersion agree on the sign, and span 0.15 eV, or 14% of r²SCAN+rVV10's value."}, {"quantity": "reaction energy with the by-product in the gas, from the reactants apart", "eV": {"r²SCAN+rVV10": 2.67, "HSE06-D3(BJ)": 2.56, "optB88-vdW": 2.79, "rev-vdW-DF2": 2.52, "ωB97M-V": 2.67}, "agreement": "The slab's 5 methods with dispersion agree on the sign, and span 0.27 eV, or 10% of r²SCAN+rVV10's value."}, {"quantity": "desorption energy of the by-product, which includes the surface's relaxation afterwards, with no barrier searched for", "eV": {"r²SCAN+rVV10": 1.6, "HSE06-D3(BJ)": 1.61, "optB88-vdW": 1.69, "rev-vdW-DF2": 1.45, "ωB97M-V": 1.58}, "agreement": "The slab's 5 methods with dispersion agree on the sign, and span 0.24 eV, or 15% of r²SCAN+rVV10's value."}], "notes": ["The search met a form of the surface 0.08 eV below the one that it began from, and energies count from the lower. A state that doesn't share that form may be too high by about as much."], "states": [{"state": "the path's start", "is": "a minimum", "energy_eV": -0.06, "lengths_Å": {"H180–O120": 4.08, "H179–Zr99": 4.43, "H179–H180": 0.75, "O128–Zr104": 2.33, "O120–Zr99": 2.09}}, {"state": "the saddle", "is": "a saddle", "energy_eV": 1.17, "lengths_Å": {"H180–O120": 1.15, "H179–Zr99": 2.03, "H179–H180": 1.07, "O128–Zr104": 2.34, "O120–Zr99": 2.83}, "angles_deg": {"H179–H180–O120": 168, "Zr99–O120–H180": 50, "H180–H179–Zr99": 89, "O120–Zr99–H179": 51}, "imaginary_wavenumber_per_cm": 158, "bonded_neighbours_Å": {"Zr99": "H179 2.03, H180 2.27, O111 2.09, O90 2.13, O96 2.15, O106 2.16, O87 2.21, O78 2.28", "Zr104": "O83 2.03, O109 2.08, O87 2.14, O106 2.17, O113 2.25, O116 2.26, O128 2.34", "O120": "H180 1.15, C127 1.38", "O128": "H123 0.98, C127 1.46, Zr104 2.34", "H179": "Zr99 2.03", "H180": "O120 1.15, Zr99 2.27"}, "bader_charges_e": {"Zr99": 2.62, "Zr104": 2.69, "O120": -1.19, "O128": -1.17, "H179": -0.48, "H180": 0.45}, "gap_eV": {"r²SCAN+rVV10": 3.83, "HSE06-D3(BJ)": 4.8}, "dipole_e_Å": 0.39}, {"state": "the path's end", "is": "a minimum", "energy_eV": 1.07, "lengths_Å": {"H180–O120": 1.02, "H179–Zr99": 1.95, "H179–H180": 1.31, "O128–Zr104": 2.36, "O120–Zr99": 3.68}, "bonded_neighbours_Å": {"Zr99": "H179 1.95, O111 2.09, O90 2.12, O96 2.15, O106 2.15, O87 2.20, O78 2.31", "Zr104": "O83 2.03, O109 2.09, O87 2.15, O106 2.18, O113 2.23, O116 2.25, O128 2.36", "O120": "H180 1.02, C127 1.38", "O128": "H123 0.98, C127 1.47, Zr104 2.36", "H179": "Zr99 1.95", "H180": "O120 1.02"}, "bader_charges_e": {"Zr99": 2.6, "Zr104": 2.69, "O120": -1.2, "O128": -1.18, "H179": -0.56, "H180": 0.55}, "gap_eV": {"r²SCAN+rVV10": 3.79, "HSE06-D3(BJ)": 4.74}, "dipole_e_Å": 0.33}, {"state": "the surface after the step", "is": "a minimum", "lengths_Å": {"H179–Zr99": 2.0}, "bonded_neighbours_Å": {"Zr99": "H179 2.00, O111 2.06, O96 2.17, O90 2.17, O106 2.19, O87 2.20, O78 2.24", "Zr104": "O83 2.01, O87 2.10, O109 2.13, O106 2.17, O113 2.17, O116 2.25", "H179": "Zr99 2.00"}, "bader_charges_e": {"Zr99": 2.59, "Zr104": 2.67, "H179": -0.61}, "gap_eV": {"r²SCAN+rVV10": 3.68, "HSE06-D3(BJ)": 4.6}, "band_edges_from_the_vacuum_eV": {"r²SCAN+rVV10": {"highest_filled": -5.29, "lowest_empty": -1.61}, "HSE06-D3(BJ)": {"highest_filled": -5.81, "lowest_empty": -1.21}}, "dipole_e_Å": 0.39}, {"state": "the leaving gas", "is": "a molecule of C₄H₁₀O₂", "lengths_Å": {"H180–O120": 0.96}, "bonded_neighbours_Å": {"O120": "H180 0.96, C127 1.41", "O128": "H123 0.96, C127 1.41", "H180": "O120 0.96"}, "bader_charges_e": {"O120": -1.13, "O128": -1.13, "H180": 0.56}, "homo_lumo_gap_eV": {"r²SCAN+rVV10": 6.61, "HSE06-D3(BJ)": 7.26}}], "vibrations_at_its_top": {"method": "r²SCAN+rVV10, harmonic, with imaginary wavenumbers written as negative", "moving_atoms": "C4H11O3", "zero_point_energy_less_the_reactants_eV": 0.13, "wavenumbers_per_cm": [3472, 3093, 3085, 3063, 3047, 3019, 3012, 3008, 3000, 1641, 1550, 1499, 1492, 1486, 1479, 1461, 1413, 1400, 1394, 1366, 1344, 1336, 1283, 1231, 1146, 1129, 1102, 1074, 1040, 989, 927, 886, 851, 749, 735, 668, 621, 534, 530, 502, 471, 444, 361, 325, 305, 260, 202, 168, 116, 89, 77, 49, 40, -131]}, "positions_Å": {"the saddle": "O83 6.14 6.55 13.16; O87 3.30 7.38 13.49; Zr99 2.07 5.75 14.35; Zr104 5.06 7.32 14.70; O106 4.12 5.37 14.92; O109 6.43 8.89 14.70; O113 3.98 9.23 15.14; O116 6.72 6.17 15.72; O120 2.47 7.05 16.83; H123 4.34 8.50 16.82; C124 5.25 5.68 19.91; C125 4.69 7.10 19.88; C126 3.44 7.24 19.02; C127 3.61 6.83 17.57; O128 4.71 7.60 16.99; H129 5.60 5.36 18.93; H130 4.48 4.96 20.23; H131 6.08 5.60 20.61; H132 4.45 7.42 20.90; H133 5.46 7.78 19.51; H134 3.07 8.28 19.03; H135 2.62 6.62 19.42; H136 3.94 5.79 17.48; H179 1.88 5.02 16.24; H180 2.08 6.00 16.61", "the surface after the step": "O78 1.66 5.69 12.09; O83 6.12 6.60 13.16; O87 3.36 7.39 13.38; O90 2.48 3.78 13.73; O96 0.87 7.62 13.97; Zr99 2.08 5.85 14.28; Zr104 5.02 7.32 14.68; O106 4.12 5.37 14.92; O109 6.45 8.90 14.72; O111 0.18 5.28 14.84; O113 4.03 9.21 15.12; O116 6.67 6.25 15.77; H179 2.54 7.13 15.74"}}], "other_sorts_that_were_searched": [{"sort": "the group's removal with the co-reactant", "equation": "C₄H₉O* + H₂ → C₄H₁₀O + H*", "outcome": "The potential ranked it behind those above, so DFT didn't follow it."}], "rates": {"about": "Rates are by transition-state theory, from each named method's energies on r²SCAN+rVV10's structures, with a value for each temperature. The spread is the range of the methods' logarithms. rev-vdW-DF2 and optB88-vdW are close kin, so their agreement shows little. Gases are ideal, with their translation, rigid rotation, symmetry number and spin. Calculated vibrations are r²SCAN+rVV10's harmonic ones, of the whole molecule and of the surface's light atoms that it engages. A small imaginary one counts as real, and any under 50 cm⁻¹ is raised to that. Every site is taken to cover 0.2 nm², to match the calculated one, to ignore its neighbours and to trap each molecule that strikes it while it's empty. Desorption follows from that by detailed balance. “At once” marks a constant over kT/h, about 10¹³ s⁻¹, where this theory fails and no spread is given. A reaction's rate is how fast an unreacted site is converted for good, if that were its only reaction. A layer's group that leaves as a molecule counts as lost only once it's in the gas. The rate includes the wait for a molecule, so it can't exceed the collisions, and methods that all reach that limit may still differ on the barrier. Tunnelling, other conformers and a weakly bound molecule's free gliding are left out, so the spread isn't the whole error. These are single steps on an ideal face, and not rates of growth.", "celsius": [150, 250, 350, 450], "gas_pressure_Pa": 10, "log10_collisions_with_a_site_per_second": [5.3, 5.2, 5.2, 5.1], "the_whole_molecule": {"vibrations": "calculated", "entropy_of_adsorption_J_per_mol_K_at_250_C_and_1_bar": -85, "desorption": {"log10_rate_constant_per_second": {"r²SCAN+rVV10": ["at once", "at once", "at once", "at once"], "rev-vdW-DF2": ["at once", "at once", "at once", "at once"], "optB88-vdW": [12.9, 13.0, 13.1, 13.1], "HSE06-D3(BJ)": ["at once", "at once", "at once", "at once"], "ωB97M-V": [12.9, "at once", 13.1, 13.1]}}, "log10_share_of_sites_taken_if_it_did_not_react": {"r²SCAN+rVV10": [-8.1, -8.2, -8.2, -8.2], "rev-vdW-DF2": [-8.1, -8.2, -8.2, -8.2], "optB88-vdW": [-7.7, -7.8, -7.9, -8.0], "HSE06-D3(BJ)": [-7.8, -7.9, -8.0, -8.1], "ωB97M-V": [-7.7, -7.8, -7.9, -8.0], "spread": [0.4, 0.4, 0.3, 0.2]}}, "reactions": [{"equation": "C₄H₉O₂* + H₂ → C₄H₁₀O₂ + H*", "vibrations": "calculated", "over_its_transition_state_from_the_bound_molecule": {"log10_prefactor_per_second_at_250_C": 10.8, "arrhenius_activation_energy_eV_at_250_C": {"r²SCAN+rVV10": 1.25, "rev-vdW-DF2": 1.28, "optB88-vdW": 1.36, "HSE06-D3(BJ)": 1.25, "ωB97M-V": 1.4}, "log10_rate_constant_per_second": {"r²SCAN+rVV10": [-4.1, -1.3, 0.7, 2.0], "rev-vdW-DF2": [-4.4, -1.5, 0.4, 1.9], "optB88-vdW": [-5.4, -2.3, -0.2, 1.3], "HSE06-D3(BJ)": [-4.1, -1.2, 0.7, 2.1], "ωB97M-V": [-5.9, -2.7, -0.6, 1.0], "spread": [1.8, 1.5, 1.3, 1.1]}}, "log10_reverse_rate_constant_per_second": {"r²SCAN+rVV10": [12.1, 12.2, 12.2, 12.3], "rev-vdW-DF2": [11.7, 11.8, 11.9, 12.0], "optB88-vdW": [11.5, 11.7, 11.8, 11.9], "HSE06-D3(BJ)": [10.9, 11.2, 11.4, 11.6], "ωB97M-V": [10.9, 11.2, 11.4, 11.6], "spread": [1.2, 1.0, 0.8, 0.7]}, "desorption_of_its_by_product": {"log10_prefactor_per_second_at_250_C": 18.4, "arrhenius_activation_energy_eV_at_250_C": {"r²SCAN+rVV10": 1.52, "rev-vdW-DF2": 1.36, "optB88-vdW": 1.61, "HSE06-D3(BJ)": 1.53, "ωB97M-V": 1.49}, "log10_rate_constant_per_second": {"r²SCAN+rVV10": [0.3, 3.8, 6.1, 7.8], "rev-vdW-DF2": [2.1, 5.2, 7.3, 8.8], "optB88-vdW": [-0.8, 2.9, 5.4, 7.1], "HSE06-D3(BJ)": [0.1, 3.6, 6.0, 7.7], "ωB97M-V": [0.6, 4.0, 6.3, 7.9], "spread": [2.9, 2.3, 1.9, 1.7]}}, "log10_chance_that_a_colliding_molecule_reacts_before_it_leaves": {"r²SCAN+rVV10": [-29.2, -23.0, -18.8, -15.8], "rev-vdW-DF2": [-27.4, -21.5, -17.5, -14.7], "optB88-vdW": [-30.6, -24.1, -19.7, -16.6], "HSE06-D3(BJ)": [-27.9, -21.9, -17.9, -15.0], "ωB97M-V": [-29.2, -23.0, -18.8, -15.8], "spread": [3.2, 2.6, 2.2, 1.9]}, "log10_rate_per_site_per_second": {"r²SCAN+rVV10": [-24.0, -17.8, -13.6, -10.6], "rev-vdW-DF2": [-22.1, -16.3, -12.4, -9.6], "optB88-vdW": [-25.3, -18.9, -14.6, -11.4], "HSE06-D3(BJ)": [-22.6, -16.7, -12.7, -9.9], "ωB97M-V": [-24.0, -17.8, -13.6, -10.6], "spread": [3.2, 2.6, 2.2, 1.8]}}]}, "notes_on_the_results": {"doubts": ["Every OH bridges two Zr, whereas half of those on the like face of HfO₂ are terminal, so the two differ in their sites as well as their cation."]}, "run_times": ["r²SCAN+rVV10 relaxation, with the learned potential PET-MAD choosing the steps, 6 runs (164 to 180 atoms): 57 to 137 s each on 16 vCPUs (AMD EPYC, Intel Xeon).", "r²SCAN+rVV10 single point, with a search for lower electronic states, 9 runs (164 to 180 atoms): 105 to 285 s each on 16 vCPUs (AMD EPYC, Intel Xeon).", "r²SCAN+rVV10 relaxation of a molecule in the DFT code, with the learned potential PET-MAD choosing the steps, 2 runs (2 to 16 atoms): 13 to 51 s each on 8 vCPUs (AMD EPYC, Intel Xeon).", "r²SCAN+rVV10 single point of a molecule in the DFT code, with a search for lower electronic states, 2 runs (2 to 16 atoms): 18 to 50 s each on 8 vCPUs (AMD EPYC, Intel Xeon).", "search for the step's paths with the learned potential PET-MAD and D3(BJ), 2 runs (180 atoms): 5,700 to 12,969 s each on 32 vCPUs (AMD EPYC).", "r²SCAN+rVV10 search for saddles and their ends in the DFT code, with the learned potential PET-MAD choosing the steps (180 atoms): 1,188 s on 16 vCPUs (AMD EPYC).", "anneals by molecular dynamics, and relaxations with a learned potential, and not DFT (164 atoms): 61 s on one shared H100.", "rev-vdW-DF2 single point of a molecule in the DFT code, with a search for lower electronic states, 2 runs (2 to 16 atoms): 10 to 27 s each on 8 vCPUs (AMD EPYC, Intel Xeon).", "optB88-vdW single point of a molecule in the DFT code, with a search for lower electronic states, 2 runs (2 to 16 atoms): 10 to 69 s each on 8 vCPUs (AMD EPYC, Intel Xeon).", "HSE06-D3(BJ) single point of a molecule in the DFT code, with a search for lower electronic states, 2 runs (2 to 16 atoms): 9 to 184 s each on 8 vCPUs (AMD EPYC, Intel Xeon).", "ωB97M-V single point of a molecule in the DFT code, with a search for lower electronic states, 2 runs (2 to 16 atoms): 25 to 234 s each on 8 vCPUs (AMD EPYC, Intel Xeon).", "rev-vdW-DF2 single point, with a search for lower electronic states (178 atoms): 61 s on 16 vCPUs (AMD EPYC).", "optB88-vdW single point, with a search for lower electronic states (178 atoms): 86 s on 16 vCPUs (Intel Xeon).", "HSE06-D3(BJ) single point, with a search for lower electronic states (178 atoms): 442 s on 16 vCPUs (AMD EPYC).", "ωB97M-V single point, with a search for lower electronic states (178 atoms): 1,641 s on 16 vCPUs (AMD EPYC).", "rev-vdW-DF2 single points on 4 structures in the DFT code, with a search for lower electronic states (180 atoms): 292 s on 16 vCPUs (Intel Xeon).", "optB88-vdW single points on 4 structures in the DFT code, with a search for lower electronic states (180 atoms): 257 s on 16 vCPUs (AMD EPYC).", "HSE06-D3(BJ) single points on 4 structures in the DFT code, with a search for lower electronic states (180 atoms): 3,339 s on 16 vCPUs (Intel Xeon).", "ωB97M-V single points on 4 structures in the DFT code, with a search for lower electronic states (180 atoms): 14,522 s on 16 vCPUs (Intel Xeon).", "r²SCAN+rVV10 force constants by finite differences in the DFT code, 10 runs (164 to 180 atoms): 93 to 3,381 s each on 16 vCPUs (AMD EPYC, Intel Xeon).", "r²SCAN+rVV10 force constants by finite differences in the DFT code, 2 runs (2 to 16 atoms): 25 to 562 s each on 8 vCPUs (AMD EPYC)."]}